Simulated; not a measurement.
{"material": "amorphous SiO₂/largely crystalline HfO₂ with an oxide layer of 75% Sr and 25% Mg", "family": "dipole layers between amorphous silica and largely crystalline hafnia", "design": {"dopant": "Mg", "codopant": "Sr", "share": 75}, "added_cations_1e14_per_cm2": {"Mg": 1.81, "Sr": 5.44}, "method": "Learned potentials made this structure. NEP89 quenched the two films, and PET-MAD relaxed them, and then, with every mass set to 25 u, melted the middle of the stack at 5000 K, held it at 3200 K for 4.5 ps, cooled it to 1400 K in 9 ps and then to 100 K, and relaxed it. r²SCAN at 500 eV (PAW, Γ point, dipole correction) then relaxed it for up to 12 steps, towards 0.12 eV/Å. Atoms tagged 0 stayed where the potentials put them, and those tagged 2 moved as one body. The undoped stacks' and crystalline oxides' values were calculated beforehand in the DFT code, with the same PAW files. A threshold shift is the vacuum step of a blank, which is the same stack with a layer of HfO₂, less this stack's.", "check_against_measurements": "This method missed its check: for six elements, differences between mean shifts were 0.32 V off, where 0.25 was allowed and predicting no change gives 0.44. That supports a large change's direction, and not its size. The other quantities are unchecked. Measured with Sr alone, in other stacks: the most negative of five caps of unknown dose (Kirsch et al., Applied Physics Letters, 2008), whose shifts were 0.25 to 0.6 V in size (Sivasubramani et al., VLSI Symposium 2007).", "limits": "There is no silicon channel, gate metal or fixed charge, and the layer was put at the interface by hand. The potentials have no explicit long-range electrostatics. PET-MAD's energies favour large dipoles more than r²SCAN's do, so it probably exaggerates differences between layers. The slab's free faces can set its gap. The melt's height is fixed by an assumed volume for each oxide, which the added thickness mostly repeats.", "note": "This is one small glass. Its step scatters from glass to glass by 0.6 to 1.2 V, depending on the layer, so only the mean of many is a prediction. A state's shares are as the DFT code divides it among the atoms, and another division would give other shares.", "zero_of_the_shifts": "The blank only adds HfO₂ to HfO₂, which should shift nothing, yet its vacuum step lies 0.26 ± 0.05 V from that of the stack with no layer, for an unknown cause. So the zero of these shifts is unsure by about that much, and those from the blank were mostly more negative than the measured ones.", "threshold_shift_of_all_cells_V": {"mean": -1.016, "standard_error": 0.078, "cells": 127, "mean_from_the_stack_with_no_layer": -0.744}, "r2SCAN": {"vacuum_step_hafnia_less_silica_eV": 0.298, "slab_gap_eV": 3.762, "highest_filled_state_shares": {"O": 0.96, "Si": 0.0, "Hf": 0.04, "Sr": 0.0, "Mg": 0.0}, "lowest_empty_state_shares": {"O": 0.65, "Si": 0.12, "Hf": 0.1, "Sr": 0.09, "Mg": 0.03}, "threshold_shift_V": -2.139, "largest_force_left_eV_per_angstrom": 0.115, "dopants": {"Mg": {"effective_coordination_number": 3.78, "oxygen_bond_angstrom": 1.999, "share_of_its_oxygens_on_Si": 0.5, "share_of_its_oxygens_on_Hf": 0.62}, "Sr": {"effective_coordination_number": 5.48, "oxygen_bond_angstrom": 2.566, "share_of_its_oxygens_on_Si": 0.35, "share_of_its_oxygens_on_Hf": 0.74}}, "Si_O_Si_bridges": 45, "oxygens_on_one_Si": 7, "O_O_bonds": 0}, "structure_from_the_learned_potentials": {"cell_angstrom": [10.5, 10.5, 29.0], "elements": "O Si O Si O O Si Si O Si O Si O O O O Si O O O O Si Si O O O Si O O O O O Si O O O O Si O O O O Si O O Si Si Si O O O Si O O Si O O O O O O Si Si O O O O O Si Si Si Si O Hf O O Hf O O O Hf Hf O O O Hf O Hf O Hf O O Hf O O O O Hf O O O O O Hf Hf O O Hf Hf O O Hf Hf O Hf O O Hf O O O O O O O O Hf O Hf O Hf O O O O O O Hf O O O Hf Hf Hf Sr O O Sr O Sr O Sr Sr O Mg Sr O O O Mg", "tags": "0011100001111100010101111001100101010111011010111111001101100000000000111122222221121211112122221211111121212222222221211112222111221212111121111111111111111111", "positions_angstrom": [[10.264, 2.8, 5.488], [2.263, 7.018, 7.032], [4.751, 5.512, 12.314], [6.866, 2.155, 11.677], [4.074, 7.679, 10.684], [3.798, 2.827, 8.277], [10.419, 5.594, 7.528], [8.931, 3.667, 5.997], [3.517, 6.931, 6.029], [5.943, 6.207, 13.131], [4.237, 1.003, 10.038], [3.514, 2.417, 9.79], [0.358, 2.382, 12.211], [5.685, 9.584, 10.966], [2.628, 7.058, 8.613], [5.298, 7.05, 7.853], [6.586, 6.3, 8.445], [5.769, 1.818, 12.748], [7.691, 7.498, 8.51], [8.888, 6.496, 10.654], [1.378, 5.684, 6.849], [2.869, 8.915, 14.244], [4.826, 8.55, 11.83], [9.307, 4.426, 11.678], [9.337, 2.396, 9.992], [4.754, 1.205, 6.336], [3.985, 2.627, 6.673], [6.816, 1.271, 10.291], [2.539, 1.117, 12.633], [5.816, 10.239, 8.306], [1.142, 0.468, 6.118], [5.875, 7.776, 12.777], [9.658, 3.0, 8.558], [0.647, 0.061, 11.113], [2.437, 2.69, 6.124], [2.903, 3.955, 13.261], [10.167, 6.987, 8.304], [7.774, 5.19, 11.127], [3.95, 3.602, 10.801], [7.035, 3.676, 11.144], [7.506, 3.908, 5.21], [1.398, 8.113, 10.596], [5.662, 0.251, 9.853], [3.308, 9.922, 7.428], [3.197, 7.752, 15.358], [5.055, 7.336, 6.266], [0.568, 9.415, 9.971], [9.033, 7.469, 9.371], [6.637, 5.724, 9.964], [8.384, 1.88, 12.354], [9.528, 8.914, 9.922], [3.454, 4.671, 11.916], [1.452, 8.335, 6.524], [1.031, 9.946, 8.525], [2.658, 7.128, 10.212], [1.96, 2.147, 10.145], [5.306, 8.948, 6.042], [2.392, 5.756, 11.144], [7.413, 5.754, 12.649], [5.923, 6.235, 5.4], [10.247, 4.506, 8.71], [1.723, 9.815, 7.103], [6.281, 4.722, 5.972], [6.855, 5.044, 7.461], [4.933, 3.802, 6.044], [8.547, 2.899, 7.379], [9.44, 5.187, 6.306], [0.447, 2.175, 7.973], [0.943, 2.064, 6.403], [4.836, 10.209, 7.001], [1.506, 1.421, 11.508], [9.443, 2.83, 11.551], [0.823, 1.932, 15.458], [1.126, 7.193, 15.741], [0.544, 6.505, 23.726], [0.539, 8.947, 23.788], [9.294, 2.559, 23.365], [2.29, 6.554, 21.768], [4.04, 6.504, 23.725], [2.291, 1.306, 21.784], [2.29, 7.8, 23.357], [1.898, 0.307, 16.584], [0.612, 9.376, 16.341], [9.29, 9.279, 21.974], [4.72, 2.704, 15.174], [5.793, 2.559, 23.365], [2.699, 9.901, 18.152], [5.665, 1.286, 19.478], [1.311, 8.485, 13.885], [7.815, 7.321, 19.023], [5.788, 6.558, 21.767], [1.692, 6.693, 17.722], [0.543, 5.141, 22.249], [2.291, 4.024, 21.968], [7.542, 8.947, 23.79], [0.542, 3.703, 23.784], [9.281, 8.81, 18.914], [9.291, 7.802, 23.358], [3.701, 5.068, 19.655], [7.37, 8.052, 17.194], [8.864, 5.915, 18.154], [1.403, 1.665, 18.016], [3.85, 2.306, 19.222], [9.387, 4.434, 19.443], [4.041, 10.393, 22.266], [9.385, 2.469, 19.146], [9.294, 6.554, 21.771], [10.031, 2.411, 17.044], [7.542, 10.395, 22.268], [5.793, 4.029, 21.97], [7.543, 1.261, 23.742], [2.292, 2.556, 23.366], [0.541, 10.393, 22.266], [9.295, 4.025, 21.966], [7.545, 5.141, 22.247], [0.545, 1.26, 23.742], [4.039, 8.945, 23.786], [9.254, 0.423, 19.521], [4.043, 1.259, 23.741], [0.234, 4.172, 17.745], [6.53, 3.047, 19.267], [8.542, 3.151, 16.05], [7.422, 0.097, 20.14], [5.792, 9.283, 21.978], [7.545, 3.704, 23.78], [5.792, 1.31, 21.784], [5.791, 7.801, 23.357], [5.712, 4.719, 17.231], [8.984, 9.122, 16.601], [3.114, 10.34, 15.034], [4.041, 5.14, 22.249], [2.29, 9.279, 21.975], [7.599, 5.298, 20.152], [9.292, 1.306, 21.785], [0.631, 10.455, 20.17], [7.54, 6.506, 23.721], [2.735, 4.428, 16.494], [2.059, 4.883, 18.395], [0.638, 5.162, 20.065], [9.205, 0.561, 17.496], [4.041, 3.702, 23.782], [5.668, 4.85, 19.23], [2.521, 0.932, 19.6], [4.565, 4.512, 15.711], [8.08, 5.556, 15.904], [9.638, 7.434, 15.647], [8.382, 10.159, 15.085], [1.133, 8.017, 19.733], [5.824, 0.423, 17.73], [6.796, 1.451, 15.759], [5.88, 6.9, 18.964], [0.196, 6.452, 12.471], [4.87, 8.708, 17.599], [3.704, 9.053, 12.86], [1.591, 3.787, 14.842], [10.24, 0.23, 13.766], [5.799, 5.816, 14.682], [4.157, 10.399, 20.2], [0.833, 5.575, 14.646], [4.017, 1.972, 13.486]]}, "structure_after_r2SCAN": {"cell_angstrom": [10.5, 10.5, 29.0], "elements": "O Si O Si O O Si Si O Si O Si O O O O Si O O O O Si Si O O O Si O O O O O Si O O O O Si O O O O Si O O Si Si Si O O O Si O O Si O O O O O O Si Si O O O O O Si Si Si Si O Hf O O Hf O O O Hf Hf O O O Hf O Hf O Hf O O Hf O O O O Hf O O O O O Hf Hf O O Hf Hf O O Hf Hf O Hf O O Hf O O O O O O O O Hf O Hf O Hf O O O O O O Hf O O O Hf Hf Hf Sr O O Sr O Sr O Sr Sr O Mg Sr O O O Mg", "tags": "0011100001111100010101111001100101010111011010111111001101100000000000111122222221121211112122221211111121212222222221211112222111221212111121111111111111111111", "positions_angstrom": [[10.264, 2.8, 5.488], [2.263, 7.018, 7.032], [4.722, 5.561, 12.145], [6.743, 2.221, 11.737], [3.973, 7.829, 10.699], [3.798, 2.827, 8.277], [10.419, 5.594, 7.528], [8.931, 3.667, 5.997], [3.517, 6.931, 6.029], [5.824, 6.271, 13.056], [4.14, 0.965, 9.99], [3.451, 2.409, 9.78], [0.274, 2.454, 12.128], [5.719, 9.63, 10.932], [2.628, 7.058, 8.613], [5.298, 7.05, 7.853], [6.586, 6.3, 8.445], [5.672, 1.843, 12.827], [7.691, 7.498, 8.51], [8.845, 6.551, 10.659], [1.378, 5.684, 6.849], [2.77, 9.254, 14.136], [4.776, 8.689, 11.815], [9.216, 4.472, 11.658], [9.242, 2.424, 9.97], [4.754, 1.205, 6.336], [3.985, 2.627, 6.673], [6.674, 1.41, 10.3], [2.488, 1.227, 12.491], [5.816, 10.239, 8.306], [1.142, 0.468, 6.118], [5.753, 7.846, 12.762], [9.658, 3.0, 8.558], [0.553, 0.123, 11.065], [2.437, 2.69, 6.124], [2.828, 4.111, 13.261], [10.167, 6.987, 8.304], [7.711, 5.24, 11.165], [3.86, 3.592, 10.797], [6.915, 3.756, 11.27], [7.506, 3.908, 5.21], [1.329, 8.144, 10.57], [5.614, 0.302, 9.838], [3.308, 9.922, 7.428], [3.068, 8.172, 15.324], [5.055, 7.336, 6.266], [0.516, 9.454, 9.958], [9.027, 7.485, 9.363], [6.621, 5.718, 9.95], [8.293, 1.921, 12.338], [9.482, 8.954, 9.875], [3.398, 4.71, 11.88], [1.452, 8.335, 6.524], [1.031, 9.946, 8.525], [2.611, 7.178, 10.209], [1.878, 2.18, 10.044], [5.306, 8.948, 6.042], [2.344, 5.803, 11.101], [7.344, 5.884, 12.651], [5.923, 6.235, 5.4], [10.247, 4.506, 8.71], [1.723, 9.815, 7.103], [6.281, 4.722, 5.972], [6.855, 5.044, 7.461], [4.933, 3.802, 6.044], [8.547, 2.899, 7.379], [9.44, 5.187, 6.306], [0.447, 2.175, 7.973], [0.943, 2.064, 6.403], [4.836, 10.209, 7.001], [1.408, 1.495, 11.421], [9.336, 2.875, 11.525], [0.632, 2.242, 15.29], [1.002, 7.526, 15.621], [0.232, 6.941, 23.533], [0.227, 9.383, 23.595], [8.981, 2.995, 23.172], [1.978, 6.99, 21.574], [3.727, 6.94, 23.532], [1.979, 1.742, 21.59], [1.978, 8.236, 23.164], [1.718, 0.669, 16.424], [0.41, 9.771, 16.092], [8.978, 9.715, 21.782], [4.532, 2.801, 15.218], [5.48, 2.995, 23.172], [2.407, 10.227, 18.004], [5.369, 1.666, 19.29], [1.248, 8.77, 13.717], [7.565, 7.646, 18.839], [5.475, 6.994, 21.574], [1.499, 7.022, 17.571], [0.231, 5.577, 22.056], [1.978, 4.46, 21.775], [7.229, 9.383, 23.597], [0.229, 4.139, 23.591], [9.015, 9.155, 18.716], [8.978, 8.238, 23.165], [3.43, 5.459, 19.562], [7.16, 8.333, 16.971], [8.64, 6.249, 17.979], [1.126, 1.988, 17.827], [3.529, 2.704, 18.994], [9.112, 4.763, 19.266], [3.729, 10.829, 22.073], [9.105, 2.802, 18.925], [8.981, 6.99, 21.578], [9.8, 2.74, 16.863], [7.23, 10.831, 22.075], [5.48, 4.465, 21.777], [7.23, 1.697, 23.55], [1.979, 2.992, 23.173], [0.229, 10.829, 22.073], [8.982, 4.461, 21.773], [7.232, 5.577, 22.054], [0.232, 1.696, 23.549], [3.727, 9.381, 23.593], [8.944, 0.77, 19.309], [3.73, 1.695, 23.548], [0.006, 4.493, 17.581], [6.263, 3.414, 19.166], [8.339, 3.482, 15.836], [7.114, 0.492, 19.946], [5.48, 9.719, 21.785], [7.232, 4.14, 23.587], [5.479, 1.746, 21.59], [5.478, 8.237, 23.164], [5.49, 5.025, 17.16], [8.784, 9.401, 16.434], [2.989, 10.73, 14.864], [3.728, 5.576, 22.056], [1.978, 9.715, 21.782], [7.339, 5.692, 19.96], [8.98, 1.742, 21.592], [0.325, 10.856, 19.975], [7.227, 6.942, 23.528], [2.55, 4.678, 16.417], [1.818, 5.201, 18.284], [0.358, 5.509, 19.881], [8.901, 0.889, 17.271], [3.728, 4.138, 23.589], [5.405, 5.218, 19.144], [2.218, 1.322, 19.436], [4.377, 4.628, 15.668], [7.868, 5.876, 15.757], [9.518, 7.721, 15.494], [8.17, 10.346, 14.88], [0.945, 8.423, 19.554], [5.562, 0.764, 17.566], [6.684, 1.669, 15.611], [5.629, 7.267, 18.787], [0.124, 6.629, 12.422], [4.63, 9.035, 17.426], [3.72, 9.33, 12.828], [1.453, 4.064, 14.772], [10.097, 0.376, 13.691], [5.583, 5.888, 14.584], [3.858, 10.815, 20.01], [0.808, 5.892, 14.544], [3.88, 1.866, 13.622]]}, "run_times": ["melt and quench of 2 cells with the learned potential PET-MAD, 64 runs (160 atoms): 2,063 to 6,401 s each on 4 vCPUs (AMD EPYC, Intel Xeon).", "r²SCAN relaxation, 127 runs (160 atoms): 87 to 799 s each on 16 vCPUs (AMD EPYC, Intel Xeon).", "HSE06 single point, 4 runs (160 atoms): 402 to 529 s each on 16 vCPUs (AMD EPYC)."]}